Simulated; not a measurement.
{"formula": "Fe2HfSnO6", "space_group": "P1", "property": "orbital make-up of the electronic states", "method": {"name": "r²SCAN+U (U = 2.5 eV on Fe), with Löwdin's projections of the states", "program": "our DFT code", "known_error": "In our tests on eleven compounds of Cr to Ni, VASP's U, which acts on other orbitals than our DFT code's, gave the d states 1 to 9 points more of the valence edge, in one made the lowest empty state another band's, and moved the d states' centre up by up to 0.4 eV and the anion's p down by up to 0.6 in the five where those were compared, while another choice of orbitals often changes a share by 10 to 60% of itself."}, "notes": ["Our DFT code projects the states on free atoms' orbitals, made orthogonal by Löwdin's method, and our own script averages over energy, so counts and shares are approximate.", "A shell's centre is the mean energy of the middle 80% of its filled states, over all its element's atoms, and its marks are the means around their 10% and 90% points. Its count includes its share of the bonds, so a formally empty shell has one too.", "What a shell has below the lowest energy that is counted, as in the 2s bands of N, O and F, is left out, so its count can be short.", "Energies are from the valence-band top, and states are counted down to −12 eV, or −17 for Sn 5s. A shell may have gaps between its marks, so its centre is a mean and needn't be a level. Weight in a distant band can pull a mark far out, and the centre too.", "The U lowers the filled states of the shell that it acts on and raises the empty ones, so these figures depend on its size.", "The shares of the highest filled and the lowest empty state are means over any states that are degenerate with them. Those within 0.3 eV can differ, since a flatter band nearby can outweigh that state.", "These states are calculated without spin–orbit coupling, which would split Hf 5d and Sn 5p.", "The remaining notes are on the crystal's structure and ground state.", "In our tests on oxides, the gap in r²SCAN with a U missed measured ones by 0.5 eV on average, and was about as often too wide as too narrow.", "r²SCAN+U can choose the wrong magnetic order, or give one to a crystal that really has none."], "caution": "Some of these results are doubtful; see the notes after them.", "values": {"filled_shells": {"Fe 3d": {"electrons_per_atom": 6.2, "centre_eV": -3.44, "lower_mark_eV": -6.0, "upper_mark_eV": -0.4}, "Hf 5d": {"electrons_per_atom": 1.7, "centre_eV": -5.09, "lower_mark_eV": -6.8, "upper_mark_eV": -2.9}, "Sn 5s": {"electrons_per_atom": 0.6, "centre_eV": -8.17, "lower_mark_eV": -8.5, "upper_mark_eV": -5.6}, "Sn 5p": {"electrons_per_atom": 0.9, "centre_eV": -5.82, "lower_mark_eV": -6.7, "upper_mark_eV": -3.6}, "O 2p": {"electrons_per_atom": 5.1, "centre_eV": -4.14, "lower_mark_eV": -6.6, "upper_mark_eV": -2.1}}, "shares_within_0.3_eV_of_the_valence_band_top_percent": {"Fe 3d": 86, "O 2p": 11, "Hf 5d": 1, "the rest": 1}, "shares_within_0.3_eV_of_the_conduction_band_bottom_percent": {"Sn 5s": 20, "O 2p": 12, "Fe 3d": 4, "Sn 5p": 1, "Hf 5d": 1, "the rest": 63}, "shares_of_the_highest_filled_state_percent": {"Fe 3d": 83, "O 2p": 14, "Hf 5d": 1, "the rest": 1}, "shares_of_the_lowest_empty_state_percent": {"Sn 5s": 19, "O 2p": 9, "Fe 3d": 5, "Sn 5p": 1, "the rest": 67}}, "structure": {"cell": {"a": 5.285, "b": 5.34, "c": 5.64, "alpha": 61.88, "beta": 62.25, "gamma": 60.59}, "sites": [["Fe", "1a", 0, 0, 0], ["Fe", "1a", 0.4991, 0.5002, 0.5089], ["Hf", "1a", 0.2154, 0.2005, 0.3702], ["Sn", "1a", 0.7098, 0.7017, 0.8765], ["O", "1a", 0.0895, 0.8137, 0.6639], ["O", "1a", 0.3274, 0.5838, 0.1792], ["O", "1a", 0.4103, 0.0816, 0.6842], ["O", "1a", 0.6028, 0.9247, 0.1608], ["O", "1a", 0.8142, 0.4233, 0.6647], ["O", "1a", 0.9273, 0.3187, 0.1628]], "relaxed_in": "r²SCAN+U (U = 2.5 eV on Fe)", "starting_structure": "a calculated one from the Alexandria database"}, "ground_state": {"method": "r²SCAN+U", "program": "our DFT code", "energy_above_hull_meV_per_atom": 35, "magnetic_order": "ferrimagnetic"}, "notes_on_the_results": {"notes": ["The rest of the states lies in shells that aren't named, such as most elements' outer s, or in no orbital, as between the atoms. At the conduction-band bottom it is so large that the named shells are a poor description. Most metals' empty p shells aren't projected on, so their neighbours' counts and shares take in part of that weight.", "The remaining notes are on the crystal's structure and ground state.", "The lowest calculated mixture of competing phases rests on the fitted energy of Fe, with which that metal's compounds are usually off by 0.1 eV for each of its atoms, and seldom by over 0.3. Alloys and other metal-rich compounds of Fe are left out in r²SCAN+U, and one of them might lower the mixture.", "Its opposed Fe moments are equal, as in an antiferromagnet, and it counts as ferrimagnetic only because no symmetry relates their sites.", "The electrons with a U may settle in several states, and this is the lowest that a search found in this cell."]}, "run_times": {"this_property": ["Our DFT code, r²SCAN+U single point with density of states (10 atoms, 6×6×6 k-mesh, 2,028-point k-mesh for the density of states, spin-polarised): 2.6 min on 16 vCPUs (AMD EPYC)."]}}